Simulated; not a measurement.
{"formula": "Li4Sc3NpSe8", "space_group": "R-3m", "property": "refractive index and optical absorption", "method": {"name": "r²SCAN by independent particles, moved to HSE06's gap, without excitons, local fields, phonons or spin–orbit coupling", "program": "dft", "known_error": "In our test on PbTe, whose gap spin–orbit coupling nearly closes, this method falsely made it a solar cell of 28% efficiency."}, "notes": ["Spin–orbit coupling, which is left out, splits a partly filled f shell, and may change the gap and this spectrum markedly.", "The onsets share the error of HSE06's gap. We have no test on such magnets, and in our tests on four magnetic dioxides of actinides HSE06 missed the measured gap by 0.3 eV on average.", "The remaining notes are on the crystal's structure and ground state.", "A partly filled 5f shell has several states in r²SCAN, and a calculation can end in one that is up to 0.1 eV per atom above the lowest, with another gap and another ranking of the magnetic orders.", "The ground state's moments on neptunium are the spins alone, without the orbital moments that spin–orbit coupling brings. The real moments on neptunium, and their order, may be quite different, or they may vanish.", "r²SCAN puts the filled 5f levels of neptunium too high and the empty ones too low, so the real gap may be much wider than r²SCAN's.", "The ground state's band edges weren't searched for again with spin–orbit coupling, so its gap with that may be too wide. The ground state's two gaps alone don't show whether spin–orbit coupling has inverted the bands.", "With spin–orbit coupling a gap in r²SCAN is usually too narrow, unless the bands are inverted, so it needn't be nearer the real one than the gap without.", "r²SCAN can choose the wrong magnetic order, or give one to a crystal that really has none."], "caution": "Some of these results are doubtful; see the notes after them.", "structure": {"cell": {"a": 7.895, "c": 19.258}, "sites": [["Li", "3a", 0, 0, 0], ["Li", "9e", 0.5, 0, 0], ["Sc", "9d", 0.5, 0, 0.5], ["Np", "3b", 0, 0, 0.5], ["Se", "6c", 0, 0, 0.2463], ["Se", "18h", 0.1584, 0.8416, 0.0845]], "relaxed_in": "r²SCAN", "starting_structure": "a calculated one from the Alexandria database"}, "values": {"refractive_index_at_long_wavelengths": 2.65, "electronic_permittivity": 7.02, "refractive_index_at_589_nm": 3.03, "refractive_index_at_589_nm_by_polarisation": {"across c": 3.23, "along c": 2.6}, "birefringence_at_long_wavelengths": 0.336, "birefringence_at_589_nm": 0.664, "abbe_number": null, "onset_of_direct_absorption_at_1_per_μm_eV": 1.57, "onset_above_band_gap_eV": 0.13, "onset_of_direct_absorption_at_10_per_μm_eV": 2.21, "direct_absorption_at_589_nm_per_μm": 5.9, "efficiency_of_an_ideal_solar_cell_0.5_μm_thick_by_direct_absorption_percent": 27.7}, "ground_state": {"method": "r²SCAN", "program": "dft", "energy_above_hull_meV_per_atom": 22, "magnetic_order": "antiferromagnetic"}, "notes_on_the_results": {"notes": ["Spin–orbit coupling takes much of r²SCAN's gap, so this spectrum, which lacks it, may be far from the real one.", "Every transition is moved up by 0.89 eV, which makes the least direct gap 1.51 eV, as in HSE06. The band gap in HSE06 is 1.44 eV, and without phonons nothing is absorbed between the two. The calculated cell, of 32 atoms, is nearly 8 copies of a smaller one, whose bands it folds together, so the least direct gap here may be an indirect gap of that smaller cell.", "The transition across r²SCAN's least direct gap is weak: its Kane energy 2|p|²/m is 0.11 eV, as a mean over polarisations (0.16 across c and 0.00 along c). That is summed over the 2 transitions within about 0.03 eV of the lowest. The first transition at that point whose mean Kane energy is 1 eV or more lies 2.20 eV higher.", "Some polarisation reaches 1 per μm at 1.53 eV, and at 2.32 eV all of them do, a spread of 0.79 eV. By axis, it is first reached at 1.55 eV across c and 2.32 eV along c.", "Up to 9 eV, the mean ε₂, smoothed by 0.1 eV, has peaks of 4.3 at 2.5 eV, 9.9 at 3.9 eV and 8.9 at 5.6 eV.", "Light of 589 nm lies above the direct gap, so the index there is the real part of a complex one, which we haven't tested and which can change fast with the wavelength. The mean index doesn't rise from 656 nm to 486, where it is 2.98 and 2.81, so it has no Abbe number.", "Sunlight (AM1.5G) offers 31.1 mA/cm² above the band gap of 1.44 eV, of which a film 500 nm thick on a mirror, with no reflection at its front, absorbs 26.3 by direct transitions. With only the radiative loss of a perfect absorber with that gap, a film's efficiency would be 27.7%. That is as uncertain as the absorption near the edge.", "The shift exceeds the gap that it corrects, so the strength of the absorption near the edge is uncertain. Where that absorption is strong, the index is uncertain too, even at long wavelengths. In a magnet one shift for all transitions is crude, and those within an ion's own shell, which colour many such crystals, are missing. With Np, spin–orbit coupling could lower the edge by anything from almost nothing to about 1.2 eV, and no value from this spectrum is corrected for that. If p, d or f levels of Np form a band edge, spin–orbit coupling mixes them, which can brighten a weak or forbidden transition, though not one that parity forbids, and can shrink the spread between polarisations. r²SCAN misplaces the f levels of Np, so the transitions from or to them are unreliable.", "The order of its spins splits polarisations that the given structure makes alike, so the spread of the onsets is unsure, and the birefringence may owe something to that order."]}, "run_times": {"this_property": ["HSE06 single point with band energies, 2 runs (32 atoms, 12 k-points, bands at 7 k-points, spin-polarised): 19 to 28 min each on 32 vCPUs (Intel Xeon).", "PBEsol+U single point, 2 runs (32 atoms, 4 k-points, spin-polarised): 21 to 65 s each on 4 vCPUs (Intel Xeon).", "PBEsol+U search for the lowest filling of the orbitals (32 atoms, 4 k-points, spin-polarised, light settings): 4.7 min on 4 vCPUs (Intel Xeon).", "r²SCAN single point with independent-particle optics (32 atoms, 64 k-points, 184 empty bands, k·p interpolation between the k-points, spin-polarised): 4.7 h on 32 vCPUs (Intel Xeon).", "r²SCAN single point with independent-particle optics (32 atoms, 64 k-points, 1 k-point for the optics, 100 empty bands, spin-polarised): 2.9 min on 16 vCPUs (Intel Xeon).", "Together these used 177 vCPU-hours."]}}